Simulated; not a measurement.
{"formula": "Na3Ce2MnS6", "space_group": "C2/m", "property": "relaxed structure and formation energy", "method": {"name": "r²SCAN", "program": "dft", "known_error": "On magnetic metals in our tests, it missed measured formation enthalpies by 0.08 eV per atom and volumes by 2% on average. Its competing phases and elements may have used any of our builds. Put on one zero, their energies agreed within 0.13 meV per atom in nine of ten, but about one magnetic run in fifty ended in another state."}, "notes": ["A learned potential took the relaxation's first steps, and DFT finished it. No distortion of lower symmetry was looked for, except any that an order of spins or orbitals brings, so the crystal may be unstable against one.", "The hull is built from a list of measured and predicted phases of these elements, in the same method. Most of those were relaxed by a learned potential and then loosely by DFT, which in a few left the potential's cell as it was.", "In our tests the cohesive energies of 22 transition metals missed by 0.4 eV per atom on average, and a compound carries its elements' errors in proportion.", "The states at the Fermi level are averaged over about 0.1 eV.", "A label such as Na1 counts that element's sites, in the structure's order.", "The formation energy is relative to bcc Na, fcc Ce, antiferromagnetic δ-Mn (lower in r²SCAN than its usual form) and orthorhombic S₈.", "Our list of phases has no other structure of this formula, so none was compared.", "r²SCAN leaves the 4f electron of trivalent Ce at the Fermi level, which can make an insulator a metal. A partly filled 4f shell has several states in r²SCAN, and a calculation can end in one that is up to 0.1 eV per atom above the lowest.", "Without a U, r²SCAN can turn an insulating sulfide or selenide with moments into a metal, as r²SCAN did GaV₄S₈ in our tests, though most such metals had no gap in HSE06 either.", "r²SCAN can give a metal moments that are too large, or that the real one lacks, and can choose the wrong order.", "The moment on Ce is the spin alone, without the orbital moment, which opposes the spin and is usually larger."], "caution": "Some of these results are doubtful; see the notes after them.", "values": {"formation_energy_eV_per_atom": -1.767, "energy_above_hull_meV_per_atom": 16, "cohesive_energy_eV_per_atom": 4.44, "band_gap_eV": 0.0, "states_at_fermi_level_per_eV_per_atom": 0.86, "unenhanced_sommerfeld_coefficient_mJ_per_K2_per_mol_of_atoms": 2.02, "density_g_per_cm3": 3.63, "volume_Å3_per_atom": 22.72, "magnetic_order": "ferromagnetic", "kind_of_order_is_decided_in_this_method": false, "net_moment_μB_per_formula_unit": 6.0, "dimensions_of_bonding": 3, "is_polar": false, "nearest_neighbours_Å": {"Mn–S": 2.68, "Ce–S": 2.77, "Na–S": 2.88}, "neighbours": {"Na1": "6 S (4 at 2.89 and 2 at 2.99 Å) [NaS₆ octahedron, angles 84 to 96°]", "Na2": "6 S (2 at 2.88, 2 at 2.89 and 2 at 2.99 Å) [NaS₆ octahedron, angles 84 to 95°]", "Ce": "6 S (2 at 2.77 and 4 at 2.78 Å) [CeS₆ octahedron, angles 84 to 94°]", "Mn": "6 S (2 at 2.68 and 4 at 2.69 Å) [MnS₆ octahedron]", "S1": "1 Mn at 2.68 Å, 2 Ce at 2.78 Å and 3 Na (2 at 2.88 and 1 at 2.99 Å)", "S2": "1 Mn at 2.69 Å, 2 Ce at 2.77 and 2.78 Å and 3 Na (2 at 2.89 and 1 at 2.99 Å)"}, "shortest_distances_of_other_pairs_Å": {"Na–Na": 3.94, "Ce–Mn": 3.98, "Ce–Ce": 3.98}, "lowest_mixture_of_other_formulas": [{"formula": "Na2CeS3", "space_group": "C2/m", "share_of_atoms": 0.5, "formation_energy_eV_per_atom": -1.796, "structure_is_by_analogy": true}, {"formula": "NaCeS2", "space_group": "R-3m", "share_of_atoms": 0.333, "formation_energy_eV_per_atom": -2.094, "structure_is_from": "the Materials Project"}, {"formula": "MnS", "space_group": "F-43m", "share_of_atoms": 0.167, "formation_energy_eV_per_atom": -1.12, "structure_is_from": "the Materials Project"}], "energy_above_that_mixture_meV_per_atom": 16}, "structure": {"cell": {"a": 6.914, "b": 11.949, "c": 6.99, "beta": 109.23}, "sites": [["Na", "2a", 0, 0, 0], ["Na", "4g", 0, 0.335, 0], ["Ce", "4h", 0, 0.1671, 0.5], ["Mn", "2d", 0, 0.5, 0.5], ["S", "4i", 0.2531, 0, 0.7257], ["S", "8j", 0.2371, 0.3385, 0.7274]], "relaxed_in": "r²SCAN", "before_relaxation": {"source": "a calculated one from the Alexandria database", "space_group": "C2/m", "cell": {"a": 6.897, "b": 11.955, "c": 7.03, "beta": 109.06}, "sites": [["Na", "2a", 0, 0, 0], ["Na", "4g", 0, 0.3348, 0], ["Ce", "4h", 0, 0.1668, 0.5], ["Mn", "2d", 0, 0.5, 0.5], ["S", "4i", 0.2544, 0, 0.7235], ["S", "8j", 0.2357, 0.3395, 0.7257]]}}, "notes_on_the_results": {"notes": ["Through its 6 S, each Na shares edges with 6 Na, 4 Ce and 2 Mn, and corners with 4 Ce and 2 Mn. Through its 6 S, Ce shares edges with 6 Na, 3 Ce and 3 Mn, and corners with 6 Na. Through its 6 S, Mn shares edges with 6 Na and 6 Ce, and corners with 6 Na.", "The MnS in the mixture lies 45 meV per atom below its usual form, which is in space group Fm-3m (COD 9008675).", "The magnetic order is undecided, since the states that were compared may fill their orbitals differently.", "Any gap is under 0.05 eV. Its Fermi level lies less than 0.1 eV above a gap of about 0.5 eV, with 1 electron between them for every 12 atoms, and less than 0.1 eV below a gap of about 0.6 eV, with 1 hole between them for every 12 atoms."]}, "run_times": {"relaxation_and_ground_state": ["The learned potential PET-OMat, first guess at the structure, which DFT may not use (12 atoms): 10 s on 4 vCPUs (AMD EPYC).", "r²SCAN single point (12 atoms, 36 k-points, spin-polarised): 37 s on 4 vCPUs (Intel Xeon).", "r²SCAN single point, 14 runs (spin-polarised): from 7 s (12 atoms, 192 k-points, light settings) to 2.0 min (24 atoms, 180 k-points) on 16 vCPUs, summing to 7.7 min.", "r²SCAN relaxation, 4 runs (spin-polarised): from 15 s (12 atoms, 7×7×7 k-mesh, 2 steps) to 2.4 min (24 atoms, 180 k-points, 4 steps) on 16 vCPUs, summing to 3.9 min.", "r²SCAN single point, 5 runs (spin-polarised): from 20 s (24 atoms, 96 k-points, light settings) to 13 min (12 atoms, 7×7×7 k-mesh) on 16 vCPUs, summing to 15 min.", "r²SCAN single point (24 atoms, 196 k-points, spin-polarised): 10 min on 32 vCPUs (Intel Xeon).", "r²SCAN relaxation, 2 runs (spin-polarised, 4 steps): 9.3 min (12 atoms, 7×7×7 k-mesh) and 14 min (24 atoms, 196 k-points) on 32 vCPUs (Intel Xeon).", "r²SCAN single point with band energies, 3 runs (12 atoms, 7×7×7 k-mesh, spin-polarised): from 28 s (bands at 10 k-points) to 54 s (bands at 247 k-points) on 16 vCPUs (Intel Xeon), summing to 2.2 min.", "Together these used 26 vCPU-hours."]}}